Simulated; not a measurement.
{"formula": "NiFe(PO4)2", "space_group": "R3", "property": "surface energy and work function", "of": {"face": "(1 1 -2 6)", "terminations": ["O, with 2 O at 0.22 Å beneath it as cut", "O, with 2 O at 0.26 Å beneath it as cut"]}, "method": {"name": "r²SCAN on a slab", "program": "dft"}, "notes": ["The cut parts a slightly buckled plane of atoms, and a face that ends in the whole plane can have very different values.", "The slab's two sides differ, so its energy and stress are their means, and any pair of numbers is in the order of the terminations.", "In r²SCAN+U (U = 2.4 eV on Ni and 2.5 eV on Fe) the crystal has a gap of 0.30 eV. Here it's relaxed and cut without the U, which our slabs keep only for closed shells, or for magnets with a clear gap. The slab's d or f electrons may still have settled in other orbitals than the crystal's, which isn't checked directly.", "The slab is bare and stoichiometric. A learned potential (PET-OMat) chose its cut and starting positions, from which r²SCAN relaxed it, with its middle held.", "The remaining notes are on the crystal's structure and ground state.", "Without a U, r²SCAN can turn an insulating oxide or halide with moments into a metal.", "r²SCAN can give a metal moments that are too large, or that the real one lacks, and can choose the wrong order."], "caution": "Some of these results are doubtful; see the notes after them.", "values": {"mean_surface_energy_J_per_m2": null, "work_function_eV": null}, "structure": {"cell": {"a": 8.447, "c": 20.171}, "sites": [["Ni", "3a", 0, 0, 0], ["Ni", "3a", 0, 0, 0.1408], ["Ni", "3a", 0, 0, 0.5015], ["Fe", "3a", 0, 0, 0.3574], ["Fe", "3a", 0, 0, 0.6444], ["Fe", "3a", 0, 0, 0.8588], ["P", "9b", 0.0021, 0.7036, 0.7528], ["P", "9b", 0.0422, 0.3778, 0.9157], ["O", "9b", 0.0327, 0.1911, 0.9262], ["O", "9b", 0.0167, 0.1998, 0.3118], ["O", "9b", 0.003, 0.8283, 0.4268], ["O", "9b", 0.0002, 0.8017, 0.8152], ["O", "9b", 0.1354, 0.6678, 0.3568], ["O", "9b", 0.1337, 0.4795, 0.8519], ["O", "9b", 0.1812, 0.694, 0.7436], ["O", "9b", 0.1636, 0.4886, 0.2412]], "relaxed_in": "r²SCAN", "starting_structure": "a calculated one from the Alexandria database", "slab": {"atoms": 144, "thickness_A": 10.5, "surface_cell": {"a": 11.85, "b": 14.55, "gamma": 66.4}}}, "ground_state": {"method": "r²SCAN", "program": "dft", "energy_above_hull_meV_per_atom": 70, "magnetic_order": "ferromagnetic", "kind_of_order_is_decided_in_this_method": false}, "notes_on_the_results": {"notes": ["The slab, or the cell that it's set against, may not have kept the crystal's state of spins and orbitals. So its figures are unreliable, and none is given as a value.", "The cut breaks 5.1 Ni–O (1.91 to 2.11 Å), 3.8 Fe–O (1.86 to 2.04 Å) and 2.5 P–O (1.51 to 1.53 Å) bonds per nm², for the two new faces together.", "The remaining notes are on the crystal's structure and ground state.", "The magnetic order is undecided, since the lowest states are too close to rank with confidence.", "The Ni and Fe ions lie on a symmetry axis and, by a rough count from the net moment, may have their d level partly filled, and no run started from a Jahn–Teller distortion that alternates from ion to ion. So r²SCAN could have missed a gap that needs such a distortion, or an order of the orbitals or charges.", "The ground state's Fermi level lies about 0.6 eV below a gap of about 0.4 eV, with 3 holes between them for every 36 atoms."], "on_the_method": {"known_error": "None applies, since it gives no value."}}, "run_times": {"this_property": ["The learned potential PET-OMat, first guess at the structure, which DFT may not use (36 atoms): 14 s on 4 vCPUs (AMD EPYC).", "The learned potential PET-OMat, screening and relaxations of candidate slabs, 4 runs: from 2.9 min (at most 96 atoms, 1 face) to 18 min (at most 182 atoms, 12 faces) on 16 vCPUs (AMD EPYC), summing to 29 min.", "r²SCAN relaxation in a fixed cell, 5 runs (spin-polarised, cell with vacuum): from 10 min (72 atoms, 25 k-points, 8 steps) to 57 min (144 atoms, 12 k-points, 21 steps) on 16 vCPUs (Intel Xeon), summing to 2.0 h.", "r²SCAN single point, 8 runs (spin-polarised): from 7.0 min (36 atoms, 490 k-points) to 28 min (144 atoms, 20 k-points, cell with vacuum) on 16 vCPUs (Intel Xeon), summing to 1.7 h.", "r²SCAN single point with band energies (72 atoms, 49 k-points, bands at 20 k-points, spin-polarised, cell with vacuum): 9.5 min on 16 vCPUs (Intel Xeon).", "Together these used 70 vCPU-hours.", "These runs were for 5 cuts of its faces together."]}}